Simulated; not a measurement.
{"formula": "CsNbO(SO4)2", "space_group": "Pnma", "property": "spin–orbit splittings at the band edges", "method": {"name": "r²SCAN with spin–orbit coupling", "program": "dft", "known_error": "In our tests on 11 semiconductors with no atom heavier than tellurium, r²SCAN's split-off energies were typically 5% under the measured ones (in Carrier and Wei, arXiv:cond-mat/0403409), while its gaps are usually too narrow, and its spin splittings have had only one test against measurement (Sakano et al., arXiv:1205.3005)."}, "notes": ["The bands, and so the gap, were made self-consistent with spin–orbit coupling, with no atom moved.", "The crystal has an inversion, which with time reversal keeps every level twofold, so no band's spins are split.", "Coordinates of k are in the reciprocal axes of the conventional cell.", "The remaining notes are on the crystal's structure and ground state.", "In a wide-gap oxide of Ti, V, Nb, Ta, Mo or W, the gap in r²SCAN is typically 0 to 15% below the measured edge of absorption, by our tests."], "structure": {"cell": {"a": 17.823, "b": 5.216, "c": 8.932}, "sites": [["Cs", "4c", 0.072, 0.25, 0.1535], ["Nb", "4c", 0.3151, 0.25, 0.0597], ["S", "4c", 0.0682, 0.25, 0.6267], ["S", "4c", 0.2979, 0.25, 0.4539], ["O", "4c", 0.0153, 0.25, 0.7485], ["O", "4c", 0.0394, 0.25, 0.477], ["O", "4c", 0.2649, 0.25, 0.3041], ["O", "4c", 0.3471, 0.25, 0.8809], ["O", "4c", 0.3785, 0.25, 0.4598], ["O", "8d", 0.1211, 0.0227, 0.6496], ["O", "8d", 0.2311, 0.5198, 0.0384]], "relaxed_in": "r²SCAN", "starting_structure": "a calculated one from the Materials Project"}, "values": {"r²SCAN_gap_without_the_coupling_eV": 3.4, "r²SCAN_gap_with_the_coupling_eV": 3.39, "valence_top_at": "near k = (0, 0.17, 0)", "conduction_bottom_at": "Γ", "valence_spin_splitting_meV": 0, "valence_spin_splitting_coefficient_α_eV_Å": 0, "conduction_spin_splitting_meV": 0, "conduction_spin_splitting_coefficient_α_eV_Å": 0}, "ground_state": {"method": "r²SCAN", "program": "dft", "energy_above_hull_meV_per_atom": 0, "magnetic_order": "none"}, "notes_on_the_results": {"notes": ["Without the coupling, neither edge is a threefold level that lies clear of the other bands, so no split-off energy is given."]}, "run_times": {"this_property": ["r²SCAN+SOC single point with band energies (52 atoms, 12 k-points, with a search for the band edges over many further k-points): 44 s on 16 vCPUs (AMD EPYC)."]}}